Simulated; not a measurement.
{"material": "amorphous Y₂O₃ on SiGe₃", "family": "amorphous insulators on silicon, germanium and other cubic channels", "design": {"channel": "SiGe3", "host": "Y", "guest": null, "share": 0.1, "nitrogen": 0}, "what": "one periodic stack of amorphous Y₂O₃ and SiGe₃(001), with two interfaces", "formula": "Y46Ge64O85Si24", "method": "A stack is periodic, with two abrupt interfaces on SiGe₃(001), and has no native oxide, interlayer, hydrogen or fixed charge. The insulator has just enough extra anions to take the electrons of the faces' cut bonds. The channel is an unstrained, ordered cell of eight atoms, and not a random alloy. The insulator was melted and quenched between the faces by the learned potential PET-MAD, with every mass set to 25 u, under restraints that keep the channel whole, its back bonds free of anions, the anions apart and the film unpolarised. Then r²SCAN relaxed it for up to about eight steps at one k-point, with the channel's inner planes held, and lined up the two sides by the potentials at their atoms. The insulator's edges are medians over 6 cells of the glass alone, which PET-MAD quenched and r²SCAN relaxed. They are from PBE0 with 1/ε∞ of exact exchange, in one snapshot of PET-MAD's zero-point and 300 K vibrations. The channel's edges are HSE06's at r²SCAN's lattice, with the valence edge raised as spin–orbit coupling raises r²SCAN's. The code is our DFT code, but for the channel's lattice and spin–orbit shift and the glass's ε∞, which are VASP's.", "check_against_measurements": {"summary": "This method failed its check, against internal photoemission from one group on 12 channels and photoemission from seven groups on silicon. Between channels, a change in the insulator's conduction edge over the channel's valence edge was 0.68 eV off (root mean square), where 0.5 was allowed and predicting no change gives 0.70. A change of insulator was 0.69 eV off for electrons, against 0.64, and 0.87 for holes, against 0.92. Without silica, both were about twice as far off as predicting no change. Against internal photoemission, the conduction edges of insulators other than silica lay 0.5 eV too low on silicon, on average, and 0.5 eV too high on germanium. Barriers for holes were 0.7 eV too high on average, and Al₂O₃'s and HfO₂'s on silicon 0.9 to 2.3 eV too high. Nine of the alloy channels weren't compared, SiGe among them. The channel's gap, which the barrier for electrons subtracts, is unchecked, as are the density, the permittivity and the bonds.", "properties": {}}, "caveats": ["The potential feels no long-range field, and it sets where the ions near the interface end up, and so the interface's dipole. Melting eight pairs again in r²SCAN moved their mean barriers by up to 0.7 eV, and the standard errors leave that out.", "A stack has a gap if r²SCAN gives it over 0.3 eV at its one k-point. The others are averaged in, and the mean is unsound if they are the majority.", "By our own rule, a cell is partly crystallised if its cations' strongest Bragg peak is over half a perfect crystal's. Glassy ones have 0.15 to 0.4 of it, and some lie between.", "The hybrid's gaps of these glasses can miss those of real films by about 2 eV either way. Silica's is 9.9 eV against a measured 8.9 (Afanas'ev and Stesmans, 2000)."], "this_stack": {"electron_barrier_ev": 2.205, "hole_barrier_ev": 2.441, "r2scan_gap_at_one_k_point_ev": 1.265}, "mean_of_all_stacks": {"electron_barrier_ev": 2.271, "hole_barrier_ev": 2.374, "percent_with_a_gap": 100.0}, "partly_crystallised": false, "strongest_bragg_peak_of_the_cations": 0.241, "mean_atom_of_the_channel_faces": {"bonds_to_insulator_anions": 2.062, "bonds_to_insulator_cations": 0.0, "bonds_along_the_face": 0.0, "share_with_under_four_bonds": 0.0}, "largest_force_left_ev_angstrom": 0.087, "quench_ps": 13.8, "structure_from_learned_potential": {"lattice_angstrom": [[11.229, 0.0, 0.0], [0.0, 11.229, 0.0], [0.0, 0.0, 31.769]], "sites_fractional": [["Ge", 0.0238, 0.9987, 0.4496], ["Ge", 0.2447, 0.2226, 0.4474], ["Ge", 0.0245, 0.5313, 0.4401], ["Ge", 0.2503, 0.7291, 0.4447], ["Ge", 0.5227, 0.0222, 0.438], ["Ge", 0.7248, 0.2424, 0.4422], ["Ge", 0.5268, 0.5243, 0.4346], ["Ge", 0.7371, 0.7504, 0.4355], ["Ge", 0.3726, 0.1224, 0.3962], ["Ge", 0.3771, 0.6264, 0.3945], ["Ge", 0.8747, 0.1169, 0.4043], ["Ge", 0.8794, 0.6303, 0.3949], ["Si", 0.1351, 0.3746, 0.4031], ["Si", 0.1378, 0.8741, 0.4008], ["Si", 0.6329, 0.3793, 0.3936], ["Si", 0.6254, 0.883, 0.3927], ["Si", 0.2496, 0.9971, 0.3541], ["Si", 0.249, 0.4956, 0.3551], ["Si", 0.7549, 0.0031, 0.354], ["Si", 0.7551, 0.5024, 0.3525], ["Ge", 0.0021, 0.2508, 0.3587], ["Ge", 0.0074, 0.7594, 0.3542], ["Ge", 0.4993, 0.2537, 0.3537], ["Ge", 0.5005, 0.7555, 0.3521], ["Ge", 0.1264, 0.1236, 0.3093], ["Ge", 0.3736, 0.3764, 0.3093], ["Ge", 0.1264, 0.6236, 0.3093], ["Ge", 0.3736, 0.8764, 0.3093], ["Ge", 0.6264, 0.1236, 0.3093], ["Ge", 0.8736, 0.3764, 0.3093], ["Ge", 0.6264, 0.6236, 0.3093], ["Ge", 0.8736, 0.8764, 0.3093], ["Ge", 0.0014, 0.9986, 0.2641], ["Ge", 0.2486, 0.2514, 0.2641], ["Ge", 0.0014, 0.4986, 0.2641], ["Ge", 0.2486, 0.7514, 0.2641], ["Ge", 0.5014, 0.9986, 0.2641], ["Ge", 0.7486, 0.2514, 0.2641], ["Ge", 0.5014, 0.4986, 0.2641], ["Ge", 0.7486, 0.7514, 0.2641], ["Ge", 0.3736, 0.1236, 0.2199], ["Ge", 0.3736, 0.6236, 0.2199], ["Ge", 0.8736, 0.1236, 0.2199], ["Ge", 0.8736, 0.6236, 0.2199], ["Si", 0.1264, 0.3764, 0.2199], ["Si", 0.1264, 0.8764, 0.2199], ["Si", 0.6264, 0.3764, 0.2199], ["Si", 0.6264, 0.8764, 0.2199], ["Si", 0.2486, 0.9986, 0.1767], ["Si", 0.2486, 0.4986, 0.1767], ["Si", 0.7486, 0.9986, 0.1767], ["Si", 0.7486, 0.4986, 0.1767], ["Ge", 0.0014, 0.2514, 0.1767], ["Ge", 0.0014, 0.7514, 0.1767], ["Ge", 0.5014, 0.2514, 0.1767], ["Ge", 0.5014, 0.7514, 0.1767], ["Ge", 0.1264, 0.1236, 0.1325], ["Ge", 0.3736, 0.3764, 0.1325], ["Ge", 0.1264, 0.6236, 0.1325], ["Ge", 0.3736, 0.8764, 0.1325], ["Ge", 0.6264, 0.1236, 0.1325], ["Ge", 0.8736, 0.3764, 0.1325], ["Ge", 0.6264, 0.6236, 0.1325], ["Ge", 0.8736, 0.8764, 0.1325], ["Ge", 0.0029, 0.0016, 0.0895], ["Ge", 0.26, 0.2425, 0.0844], ["Ge", 0.016, 0.4891, 0.0839], ["Ge", 0.2599, 0.7445, 0.0871], ["Ge", 0.5044, 0.9983, 0.0838], ["Ge", 0.753, 0.2481, 0.0862], ["Ge", 0.4977, 0.5002, 0.0857], ["Ge", 0.7542, 0.7479, 0.0903], ["Ge", 0.3828, 0.1208, 0.0337], ["Ge", 0.3629, 0.6093, 0.0367], ["Ge", 0.8804, 0.1188, 0.0427], ["Ge", 0.8846, 0.6279, 0.0469], ["Si", 0.1493, 0.3597, 0.0348], ["Si", 0.143, 0.8893, 0.0501], ["Si", 0.6333, 0.3792, 0.0443], ["Si", 0.6431, 0.8719, 0.045], ["Si", 0.2331, 0.0016, 0.995], ["Si", 0.2671, 0.3968, 0.9716], ["Si", 0.7812, 0.9724, 0.002], ["Si", 0.7454, 0.5194, 0.0062], ["Ge", 0.028, 0.2124, 0.9959], ["Ge", 0.9978, 0.7875, 0.0106], ["Ge", 0.5123, 0.2731, 0.992], ["Ge", 0.5366, 0.7245, 0.0049], ["O", 0.3134, 0.7666, 0.4941], ["O", 0.5178, 0.4275, 0.7746], ["O", 0.9062, 0.1991, 0.6817], ["Y", 0.8569, 0.4072, 0.6585], ["O", 0.0478, 0.2336, 0.8429], ["Y", 0.2532, 0.9698, 0.884], ["O", 0.8311, 0.4483, 0.8028], ["O", 0.5197, 0.9845, 0.8691], ["Y", 0.9317, 0.0737, 0.6293], ["O", 0.0575, 0.1549, 0.76], ["Y", 0.4497, 0.38, 0.8966], ["O", 0.9214, 0.1309, 0.5618], ["O", 0.6193, 0.7275, 0.85], ["O", 0.2762, 0.4078, 0.8535], ["O", 0.4932, 0.6743, 0.72], ["O", 0.3073, 0.216, 0.4973], ["O", 0.5038, 0.7628, 0.9517], ["Y", 0.1186, 0.3289, 0.8931], ["O", 0.6751, 0.1778, 0.7763], ["Y", 0.6215, 0.9792, 0.6147], ["Y", 0.8685, 0.8284, 0.5401], ["Y", 0.3374, 0.646, 0.6221], ["Y", 0.7398, 0.846, 0.8151], ["Y", 0.0964, 0.2323, 0.6979], ["O", 0.8255, 0.9157, 0.6019], ["O", 0.267, 0.288, 0.9369], ["O", 0.8371, 0.6714, 0.9078], ["O", 0.8699, 0.4434, 0.5626], ["Y", 0.3536, 0.3454, 0.7903], ["Y", 0.2244, 0.0387, 0.7608], ["O", 0.4599, 0.4682, 0.4791], ["Y", 0.2114, 0.3325, 0.6053], ["O", 0.2468, 0.0232, 0.5583], ["O", 0.7824, 0.838, 0.4776], ["O", 0.3836, 0.1665, 0.7648], ["Y", 0.424, 0.466, 0.5444], ["O", 0.1274, 0.0914, 0.9791], ["O", 0.0303, 0.9451, 0.5034], ["O", 0.2484, 0.8174, 0.6082], ["O", 0.7466, 0.2845, 0.6241], ["O", 0.8801, 0.7209, 0.7985], ["Y", 0.022, 0.3528, 0.7865], ["O", 0.278, 0.9226, 0.9556], ["O", 0.2639, 0.6249, 0.6852], ["O", 0.1931, 0.3739, 0.7457], ["O", 0.8875, 0.8843, 0.9818], ["O", 0.6125, 0.1402, 0.4597], ["Y", 0.7774, 0.2575, 0.557], ["Y", 0.1012, 0.1425, 0.5354], ["O", 0.1952, 0.5065, 0.9471], ["O", 0.0634, 0.9693, 0.8748], ["O", 0.951, 0.4205, 0.7255], ["O", 0.2472, 0.1083, 0.6939], ["O", 0.6389, 0.792, 0.6438], ["Y", 0.6414, 0.615, 0.6051], ["O", 0.4935, 0.5123, 0.635], ["O", 0.7582, 0.3208, 0.4883], ["O", 0.9778, 0.6696, 0.7084], ["Y", 0.1126, 0.525, 0.7064], ["O", 0.9553, 0.4405, 0.8926], ["O", 0.1099, 0.134, 0.4613], ["Y", 0.3156, 0.7509, 0.7339], ["Y", 0.9188, 0.5851, 0.845], ["O", 0.3231, 0.9836, 0.8203], ["Y", 0.838, 0.7747, 0.6591], ["O", 0.827, 0.4631, 0.9693], ["O", 0.6322, 0.636, 0.4596], ["O", 0.9231, 0.9466, 0.6871], ["O", 0.0787, 0.5294, 0.8087], ["Y", 0.5272, 0.4852, 0.7069], ["O", 0.14, 0.624, 0.4627], ["O", 0.7157, 0.4739, 0.7029], ["O", 0.2989, 0.7863, 0.8808], ["Y", 0.7993, 0.3372, 0.9153], ["Y", 0.5858, 0.8373, 0.7129], ["Y", 0.4503, 0.8092, 0.8329], ["Y", 0.4367, 0.0984, 0.5417], ["O", 0.613, 0.1494, 0.5699], ["O", 0.6491, 0.6121, 0.9848], ["O", 0.4922, 0.2634, 0.842], ["O", 0.5125, 0.917, 0.5646], ["O", 0.4705, 0.9632, 0.4851], ["O", 0.6437, 0.031, 0.6884], ["Y", 0.751, 0.5124, 0.5143], ["Y", 0.6265, 0.634, 0.9078], ["O", 0.7113, 0.0358, 0.9651], ["O", 0.415, 0.4062, 0.9771], ["O", 0.1103, 0.33, 0.5498], ["O", 0.5735, 0.9031, 0.7838], ["O", 0.0663, 0.7439, 0.9624], ["Y", 0.2253, 0.6049, 0.846], ["Y", 0.4554, 0.1195, 0.6996], ["O", 0.8075, 0.9426, 0.8738], ["O", 0.0858, 0.4, 0.654], ["O", 0.1556, 0.8621, 0.7511], ["O", 0.1183, 0.1414, 0.6223], ["Y", 0.6613, 0.3454, 0.8124], ["O", 0.4857, 0.3011, 0.6828], ["Y", 0.1878, 0.834, 0.5438], ["O", 0.8184, 0.5955, 0.6343], ["Y", 0.0408, 0.5171, 0.5483], ["O", 0.982, 0.2615, 0.9457], ["O", 0.7654, 0.7691, 0.7257], ["O", 0.3891, 0.2935, 0.5776], ["Y", 0.796, 0.0946, 0.7277], ["O", 0.576, 0.2502, 0.9404], ["O", 0.8636, 0.9822, 0.7828], ["Y", 0.509, 0.0846, 0.8081], ["Y", 0.3194, 0.7023, 0.9411], ["Y", 0.829, 0.5761, 0.7445], ["O", 0.4634, 0.6543, 0.5639], ["O", 0.7749, 0.1966, 0.8687], ["Y", 0.5258, 0.7852, 0.5192], ["O", 0.6516, 0.4441, 0.885], ["O", 0.9435, 0.5151, 0.487], ["O", 0.3344, 0.6844, 0.7986], ["O", 0.4432, 0.0807, 0.6296], ["Y", 0.2671, 0.0035, 0.6322], ["Y", 0.5491, 0.3007, 0.6187], ["Y", 0.9681, 0.8399, 0.7456], ["O", 0.6167, 0.4392, 0.5602], ["O", 0.0258, 0.7224, 0.5522], ["Y", 0.9916, 0.5686, 0.9426], ["O", 0.2424, 0.5202, 0.5814], ["Y", 0.9523, 0.8361, 0.9083], ["Y", 0.9287, 0.0801, 0.8398], ["O", 0.7156, 0.6943, 0.5444], ["Y", 0.6593, 0.0661, 0.9023], ["O", 0.3963, 0.92, 0.712], ["O", 0.4239, 0.576, 0.9015], ["O", 0.0655, 0.6708, 0.8839]]}, "structure_after_r2scan": {"lattice_angstrom": [[11.229, 0.0, 0.0], [0.0, 11.229, 0.0], [0.0, 0.0, 31.769]], "sites_fractional": [["Ge", 0.0259, 0.005, 0.4488], ["Ge", 0.2363, 0.2343, 0.4486], ["Ge", 0.0043, 0.5302, 0.441], ["Ge", 0.2325, 0.7261, 0.4429], ["Ge", 0.5136, 0.0185, 0.4385], ["Ge", 0.7172, 0.237, 0.4405], ["Ge", 0.5261, 0.5236, 0.4336], ["Ge", 0.7322, 0.7533, 0.4335], ["Ge", 0.3653, 0.1261, 0.3982], ["Ge", 0.3691, 0.6228, 0.3958], ["Ge", 0.8728, 0.1168, 0.4046], ["Ge", 0.8727, 0.6324, 0.3937], ["Si", 0.1232, 0.3773, 0.4039], ["Si", 0.133, 0.877, 0.3998], ["Si", 0.6296, 0.3776, 0.3926], ["Si", 0.6193, 0.8846, 0.3924], ["Si", 0.2499, 0.9984, 0.3537], ["Si", 0.2442, 0.4929, 0.3549], ["Si", 0.753, 0.0021, 0.3538], ["Si", 0.7529, 0.5008, 0.3517], ["Ge", 0.9998, 0.2491, 0.358], ["Ge", 0.0055, 0.7582, 0.3534], ["Ge", 0.4961, 0.2513, 0.3534], ["Ge", 0.497, 0.752, 0.3525], ["Ge", 0.1264, 0.1236, 0.3093], ["Ge", 0.3736, 0.3764, 0.3093], ["Ge", 0.1264, 0.6236, 0.3093], ["Ge", 0.3736, 0.8764, 0.3093], ["Ge", 0.6264, 0.1236, 0.3093], ["Ge", 0.8736, 0.3764, 0.3093], ["Ge", 0.6264, 0.6236, 0.3093], ["Ge", 0.8736, 0.8764, 0.3093], ["Ge", 0.0014, 0.9986, 0.2641], ["Ge", 0.2486, 0.2514, 0.2641], ["Ge", 0.0014, 0.4986, 0.2641], ["Ge", 0.2486, 0.7514, 0.2641], ["Ge", 0.5014, 0.9986, 0.2641], ["Ge", 0.7486, 0.2514, 0.2641], ["Ge", 0.5014, 0.4986, 0.2641], ["Ge", 0.7486, 0.7514, 0.2641], ["Ge", 0.3736, 0.1236, 0.2199], ["Ge", 0.3736, 0.6236, 0.2199], ["Ge", 0.8736, 0.1236, 0.2199], ["Ge", 0.8736, 0.6236, 0.2199], ["Si", 0.1264, 0.3764, 0.2199], ["Si", 0.1264, 0.8764, 0.2199], ["Si", 0.6264, 0.3764, 0.2199], ["Si", 0.6264, 0.8764, 0.2199], ["Si", 0.2486, 0.9986, 0.1767], ["Si", 0.2486, 0.4986, 0.1767], ["Si", 0.7486, 0.9986, 0.1767], ["Si", 0.7486, 0.4986, 0.1767], ["Ge", 0.0014, 0.2514, 0.1767], ["Ge", 0.0014, 0.7514, 0.1767], ["Ge", 0.5014, 0.2514, 0.1767], ["Ge", 0.5014, 0.7514, 0.1767], ["Ge", 0.1264, 0.1236, 0.1325], ["Ge", 0.3736, 0.3764, 0.1325], ["Ge", 0.1264, 0.6236, 0.1325], ["Ge", 0.3736, 0.8764, 0.1325], ["Ge", 0.6264, 0.1236, 0.1325], ["Ge", 0.8736, 0.3764, 0.1325], ["Ge", 0.6264, 0.6236, 0.1325], ["Ge", 0.8736, 0.8764, 0.1325], ["Ge", 0.9995, 0.0027, 0.0898], ["Ge", 0.2561, 0.2426, 0.0845], ["Ge", 0.0114, 0.4905, 0.0842], ["Ge", 0.2561, 0.7461, 0.0877], ["Ge", 0.5017, 0.9984, 0.0844], ["Ge", 0.749, 0.249, 0.087], ["Ge", 0.4932, 0.5017, 0.0867], ["Ge", 0.7511, 0.749, 0.09], ["Ge", 0.3739, 0.1154, 0.034], ["Ge", 0.351, 0.6038, 0.0386], ["Ge", 0.8687, 0.1144, 0.0433], ["Ge", 0.8748, 0.6228, 0.046], ["Si", 0.136, 0.3574, 0.0364], ["Si", 0.133, 0.8837, 0.0498], ["Si", 0.6216, 0.375, 0.0456], ["Si", 0.6319, 0.8674, 0.0444], ["Si", 0.2194, 0.9989, 0.9956], ["Si", 0.2449, 0.3932, 0.9724], ["Si", 0.7694, 0.9685, 0.0022], ["Si", 0.7288, 0.5149, 0.0071], ["Ge", 0.0141, 0.2101, 0.9976], ["Ge", 0.9878, 0.7812, 0.0098], ["Ge", 0.4949, 0.2721, 0.9935], ["Ge", 0.5188, 0.7192, 0.0063], ["O", 0.2911, 0.7636, 0.493], ["O", 0.4787, 0.4102, 0.7746], ["O", 0.8659, 0.1863, 0.6869], ["Y", 0.8164, 0.3869, 0.6601], ["O", 0.0112, 0.224, 0.8438], ["Y", 0.2223, 0.9558, 0.8844], ["O", 0.7948, 0.4336, 0.8024], ["O", 0.4866, 0.9713, 0.8697], ["Y", 0.8707, 0.0704, 0.63], ["O", 0.0298, 0.1392, 0.7618], ["Y", 0.4186, 0.3685, 0.8968], ["O", 0.8679, 0.1045, 0.5599], ["O", 0.5863, 0.7133, 0.8513], ["O", 0.2463, 0.396, 0.8542], ["O", 0.4514, 0.6573, 0.7221], ["O", 0.3162, 0.2621, 0.4946], ["O", 0.4809, 0.7516, 0.953], ["Y", 0.0872, 0.3182, 0.8932], ["O", 0.6372, 0.1609, 0.7782], ["Y", 0.5761, 0.9568, 0.616], ["Y", 0.8296, 0.8181, 0.5419], ["Y", 0.2999, 0.6271, 0.6186], ["Y", 0.7061, 0.8316, 0.8162], ["Y", 0.058, 0.2146, 0.6995], ["O", 0.7787, 0.9006, 0.6045], ["O", 0.2421, 0.2864, 0.9369], ["O", 0.8054, 0.6606, 0.9091], ["O", 0.8247, 0.4312, 0.5616], ["Y", 0.3147, 0.3297, 0.7906], ["Y", 0.1928, 0.0149, 0.76], ["O", 0.5014, 0.476, 0.485], ["Y", 0.1716, 0.3178, 0.6042], ["O", 0.2113, 0.0121, 0.5567], ["O", 0.7751, 0.8323, 0.4775], ["O", 0.3446, 0.1515, 0.7645], ["Y", 0.3892, 0.4337, 0.5391], ["O", 0.1147, 0.0906, 0.9813], ["O", 0.0134, 0.9422, 0.5008], ["O", 0.2109, 0.8011, 0.6051], ["O", 0.7217, 0.2493, 0.6241], ["O", 0.8431, 0.704, 0.798], ["Y", 0.9841, 0.3403, 0.7865], ["O", 0.2604, 0.92, 0.9556], ["O", 0.2244, 0.6103, 0.6824], ["O", 0.1538, 0.3632, 0.7443], ["O", 0.8751, 0.8783, 0.9831], ["O", 0.6094, 0.1324, 0.4588], ["Y", 0.7337, 0.2426, 0.5549], ["Y", 0.0497, 0.1235, 0.5404], ["O", 0.1729, 0.5048, 0.9491], ["O", 0.0321, 0.9595, 0.8756], ["O", 0.913, 0.4108, 0.7253], ["O", 0.2047, 0.0889, 0.6913], ["O", 0.5929, 0.7716, 0.6447], ["Y", 0.6018, 0.5968, 0.6047], ["O", 0.4567, 0.4974, 0.6361], ["O", 0.7426, 0.3128, 0.4877], ["O", 0.9372, 0.6563, 0.7075], ["Y", 0.0722, 0.5104, 0.703], ["O", 0.924, 0.4289, 0.8937], ["O", 0.1153, 0.1336, 0.4671], ["Y", 0.2729, 0.7304, 0.7344], ["Y", 0.8807, 0.5698, 0.8457], ["O", 0.2889, 0.967, 0.8207], ["Y", 0.7937, 0.7597, 0.6595], ["O", 0.8006, 0.4549, 0.9687], ["O", 0.6276, 0.6409, 0.4548], ["O", 0.8732, 0.9351, 0.6881], ["O", 0.0429, 0.5087, 0.8125], ["Y", 0.4864, 0.4688, 0.7069], ["O", 0.1182, 0.6277, 0.4625], ["O", 0.6748, 0.4527, 0.7035], ["O", 0.2669, 0.7719, 0.8819], ["Y", 0.7674, 0.3233, 0.9164], ["Y", 0.5432, 0.8208, 0.7152], ["Y", 0.4172, 0.7932, 0.833], ["Y", 0.4024, 0.0806, 0.5429], ["O", 0.5718, 0.1323, 0.5712], ["O", 0.6304, 0.6071, 0.987], ["O", 0.4559, 0.2486, 0.8422], ["O", 0.4696, 0.8975, 0.5647], ["O", 0.4581, 0.959, 0.4853], ["O", 0.5975, 0.0128, 0.6892], ["Y", 0.7069, 0.5005, 0.5122], ["Y", 0.5984, 0.6206, 0.9091], ["O", 0.7057, 0.0319, 0.9638], ["O", 0.3937, 0.3989, 0.9776], ["O", 0.0654, 0.313, 0.5499], ["O", 0.5399, 0.8871, 0.7852], ["O", 0.048, 0.7354, 0.9608], ["Y", 0.1891, 0.5922, 0.8475], ["Y", 0.4111, 0.1024, 0.6986], ["O", 0.7763, 0.9288, 0.8738], ["O", 0.043, 0.3802, 0.6527], ["O", 0.1144, 0.8422, 0.7515], ["O", 0.0648, 0.121, 0.6178], ["Y", 0.6241, 0.3305, 0.8127], ["O", 0.4476, 0.2833, 0.6823], ["Y", 0.1524, 0.8201, 0.5401], ["O", 0.7761, 0.5776, 0.6359], ["Y", 0.9962, 0.503, 0.5497], ["O", 0.9625, 0.2561, 0.9478], ["O", 0.7233, 0.7532, 0.7264], ["O", 0.3517, 0.2742, 0.5797], ["Y", 0.7527, 0.0749, 0.7289], ["O", 0.5552, 0.2431, 0.9421], ["O", 0.8275, 0.9674, 0.7834], ["Y", 0.4715, 0.0696, 0.8086], ["Y", 0.2954, 0.6916, 0.9423], ["Y", 0.7891, 0.561, 0.7441], ["O", 0.4258, 0.6281, 0.5615], ["O", 0.7435, 0.1817, 0.8698], ["Y", 0.4902, 0.7669, 0.5189], ["O", 0.6232, 0.4308, 0.8846], ["O", 0.9162, 0.5114, 0.4864], ["O", 0.2952, 0.6706, 0.7997], ["O", 0.3987, 0.0549, 0.6297], ["Y", 0.2188, 0.9873, 0.6285], ["Y", 0.5145, 0.2855, 0.6186], ["Y", 0.9273, 0.825, 0.7451], ["O", 0.5792, 0.4116, 0.5631], ["O", 0.9881, 0.7135, 0.552], ["Y", 0.9631, 0.5599, 0.9425], ["O", 0.2039, 0.4993, 0.5795], ["Y", 0.9224, 0.8248, 0.9082], ["Y", 0.897, 0.0674, 0.8397], ["O", 0.6765, 0.6837, 0.5443], ["Y", 0.631, 0.05, 0.9028], ["O", 0.3537, 0.9054, 0.7201], ["O", 0.3977, 0.5642, 0.9032], ["O", 0.0283, 0.6607, 0.8832]]}, "definitions": "The barrier for holes is the channel's valence edge less the insulator's, and that for electrons is the insulator's conduction edge less the channel's. By our own rule, the glass's valence edge passes over one filled level for every 20 anions, which in oxides usually puts it 0.2 to 0.7 eV under the highest, and with nitrogen can put it further. Its conduction edge passes over up to as many empty levels that are spread over fewer than ten atoms.", "run_times": ["r²SCAN and HSE06 on the channel's crystal in our DFT code (8 atoms): 227 s on 16 vCPUs (AMD EPYC).", "melt, quench and vibrations of the glass with PET-MAD, 6 runs (100 atoms): 794 to 1,457 s each on 4 vCPUs (AMD EPYC, Intel Xeon).", "r²SCAN relaxation of the glass in our DFT code, 6 runs (100 atoms): 71 to 793 s each on 16 vCPUs (AMD EPYC, Intel Xeon).", "levels of the glass in our DFT code, once with HSE06 and twice with dielectric-dependent PBE0, 6 runs (100 atoms): 268 to 374 s each on 16 vCPUs (AMD EPYC, Intel Xeon).", "melt and quench of the insulator on the channel with PET-MAD, 10 runs (219 atoms): 1,031 to 1,773 s each on 16 vCPUs (AMD EPYC).", "r²SCAN relaxation of the stack in our DFT code, 10 runs (219 atoms): 198 to 738 s each on 16 vCPUs (AMD EPYC, Intel Xeon)."]}